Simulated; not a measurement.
{"formula": "Fe2PtAl", "space_group": "F-43m", "property": "Bader charges", "method": {"name": "r²SCAN, with Bader's analysis of the density", "program": "our DFT code", "known_error": "In our tests on over 100 crystals, our DFT code's and VASP's mean charges of an element differed by 0.01 e in the median, and by about 0.3 e at most, in perchlorates, where our DFT code's match a calculation with all the electrons."}, "notes": ["Sites are numbered by element in the order of the structure's list, and are given only where an element's atoms differ by 0.05 e or more.", "A Bader charge is not an oxidation state: in a salt it's usually smaller, and in an alloy it also counts how the atoms share the space.", "Our own script averages the atoms' charges, and gives any maximum of the density on a bond between two like atoms of a non-metal or metalloid to those atoms.", "Electrons between the atoms, as in an electride, count as an atom's unless the density has a maximum there.", "The values leave out spin–orbit coupling.", "The remaining notes are on the crystal's structure and ground state.", "r²SCAN puts the magnetic metals Cr, Fe and Co too low in energy beside many of their compounds, so one that has been made can seem unstable, most of all where that element is among its competing phases.", "r²SCAN can give a metal moments that are too large, or that the real one lacks, and can choose the wrong order."], "values": {"mean_charges_e": {"Fe": 0.16, "Pt": -2.29, "Al": 1.98}, "charges_of_unlike_sites_e": {"Fe1": -0.19, "Fe2": 0.51}, "mean_basin_volumes_Å3": {"Fe": 11.8, "Pt": 23.2, "Al": 5.5}}, "structure": {"cell": {"a": 5.937}, "sites": [["Fe", "4a", 0, 0, 0], ["Fe", "4c", 0.25, 0.25, 0.25], ["Pt", "4b", 0.5, 0.5, 0.5], ["Al", "4d", 0.75, 0.75, 0.75]], "relaxed_in": "r²SCAN", "starting_structure": "a calculated one from the Open Quantum Materials Database"}, "ground_state": {"method": "r²SCAN", "program": "our DFT code", "energy_above_hull_meV_per_atom": 75, "magnetic_order": "ferromagnetic"}, "run_times": {"this_property": ["Our DFT code, r²SCAN single point with Bader charges (4 atoms, 16×16×16 k-mesh, spin-polarised): 45 s on 4 vCPUs (AMD EPYC)."]}}